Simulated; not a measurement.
{"conductor": "Ni2Si (δ phase)", "space_group": "Pnma (62)", "shape": "a free-standing wire along [010]", "atoms_in_the_bare_cut's_repeat": "Ni6Si3", "nominal_diameter_nm_at_r²SCAN's_lattice": 0.57, "series": ["The wires of Ni2Si (δ phase) along [010]"], "about": "The ballistic conductance counts the channels that are open along the current, with the atoms at rest. It's the most that this perfect periodic structure could pass, with ideal contacts, and isn't a resistivity: a real line conducts far less once it's longer than a mean free path, and roughness can scatter its surface's states most.", "method": "Plane-wave PAW DFT in VASP, in r²SCAN, PBEsol and RPBE, at 450 eV, with the datasets Si and Ni, about 11 Å of vacuum and no dipole correction. The structure is r²SCAN's, and in PBEsol and RPBE it's scaled evenly to that method's own bulk volume, without being relaxed again. The self-consistent run, which gives the work function, has a Gaussian smearing of 0.06 eV, and k-points that span 60 Å or more. In its fixed potential we took the bands and their slopes at 68 k-points in r²SCAN, on a mesh that is 4 times as fine near the Fermi level. Our own script then continued each level linearly across its cell of that mesh, found the chemical potential at 300 K, and averaged the number of open channels over the electrons' energies. The bulk's values are calculated likewise, along the same direction. The nominal diameter and cross-section are those of a cylinder that holds the conductor's atoms at the bulk's mean volume for an atom. The excess energy is at 0 K, over as much of the bulk crystal as its atoms make. 1 fΩ m² is 10⁻¹⁵ Ω m², and one quantum is 77.5 µS.", "structure_found_by": "Of the round cuts of about this diameter through the crystal, we took the one that breaks the fewest bonds for its girth and keeps near the formula, by a count of bonds and not by DFT. It keeps r²SCAN's bulk lattice along its axis, in the shortest repeat. PBEsol relaxed all its atoms, both as cut and from a shaken start with no symmetry. The shaken one ended no lower, to within 5 meV, so r²SCAN then relaxed the other. Longer repeats and other packings weren't searched, so it needn't be the lowest form, and a real wire might reconstruct or break up. r²SCAN's relaxation has 0.1 eV of smearing, and k-points that span 80 Å or more. With those it also tried a start with parallel moments and one with mixed signs. No moment of 0.1 μB stayed that lowers the cell by 3 meV. r²SCAN's final run at that structure had no spin and a conductance along [010] of 0.771 per fΩ m². Another start ended in a different state, 0.4 meV lower, with a largest moment of 0.17 μB. We then relaxed the wire once more from that start, with k-points that span 150 Å and the final run's smearing, and with each stage taking the last one's density. On those k-points it ended 16 meV below the earlier structure, which wasn't relaxed again, and on the final run's it lay 13 meV below the first state. The results are all at this last structure, where the other methods start from its moments, and take a start from larger ones only if it ends over 3 meV lower. Another magnetic order may be lower still.", "tests": "Our sums gave free electrons' exact conductance within 1% in one, two and three dimensions, but they can miscount at a node or a small gap, usually upwards, unless the mesh there is very fine. Several metals' bulk conductances are within about 1% of those that a second code, our DFT code, gave by another method, and CoSi's and CuAl2's within 3%. A finer mesh moved most tested bulks' by at most about 1%. In six wires, of Cu, Ru, Mo, NiAl, CoSi and NbAs, a cutoff of 600 eV, 5 Å more vacuum or denser k-points in the self-consistent run moved r²SCAN's conductance by at most 1.3%, its excess energy by 0.2% and its work function by 0.09 eV (2%). Two other settings matter more. ", "lab_check": "The conductance hasn't been checked against measurements. The work functions missed our check, on 24 clean faces of ten elements, in films of 1.5 nm or more, against Derry, Kern and Worth's recommended values (as arXiv:1902.07811 quotes them). On average r²SCAN's were 0.28 eV (5.9%) off, PBEsol's 0.20 eV (4.2%) and RPBE's 0.41 eV (8.7%), mostly too low, where our mark was 5%. Their changes between faces were 38 to 43% off, against a mark of 35%, though about 89% had the right sign.", "doubts": ["Some of these results are doubtful; see the notes after them."], "results": {"r²SCAN": {"ballistic_conductance_along": {"[010]": {"in_quanta_of_2e2_over_h": 2.39, "per_area_of_the_cross_section_per_fOhm_m2": 0.715, "the_bulk's_per_fOhm_m2": 0.651, "over_the_bulk's": 1.1, "quanta_with_the_chemical_potential_shifted_by_eV": {"-0.2": 1.96, "-0.1": 1.69, "+0.1": 2.96, "+0.2": 2.09}, "percent_in_the_up_spin": 58, "conductivity_over_the_bulk's_if_all_states_had_one_lifetime": 0.927}}, "density_of_states_at_the_chemical_potential_per_eV_and_atom_of_the_conductor": 0.494, "the_bulk's_density_of_states": 0.499, "work_function_eV": 4.44, "excess_energy_eV_per_atom": 1.122, "excess_energy_per_nominal_surface_J_m2": 2.42, "moments_in_the_atoms'_spheres_muB": {"least": -0.02, "most": 0.43, "sum": 1.19}}, "PBEsol": {"lengths_scaled_by": 0.9987, "ballistic_conductance_along": {"[010]": {"in_quanta_of_2e2_over_h": 2.75, "per_area_of_the_cross_section_per_fOhm_m2": 0.824, "the_bulk's_per_fOhm_m2": 0.66, "over_the_bulk's": 1.25, "quanta_with_the_chemical_potential_shifted_by_eV": {"-0.2": 3.08, "-0.1": 2.85, "+0.1": 1.83, "+0.2": 3.48}, "conductivity_over_the_bulk's_if_all_states_had_one_lifetime": 0.835}}, "density_of_states_at_the_chemical_potential_per_eV_and_atom_of_the_conductor": 0.772, "the_bulk's_density_of_states": 0.523, "work_function_eV": 4.55, "excess_energy_eV_per_atom": 1.184, "excess_energy_per_nominal_surface_J_m2": 2.56, "moments_in_the_atoms'_spheres_muB": "none"}, "RPBE": {"lengths_scaled_by": 1.0194, "ballistic_conductance_along": {"[010]": {"in_quanta_of_2e2_over_h": 2.17, "per_area_of_the_cross_section_per_fOhm_m2": 0.622, "the_bulk's_per_fOhm_m2": 0.645, "over_the_bulk's": 0.965, "quanta_with_the_chemical_potential_shifted_by_eV": {"-0.2": 2.86, "-0.1": 2.48, "+0.1": 2.23, "+0.2": 2.89}, "percent_in_the_up_spin": 33, "conductivity_over_the_bulk's_if_all_states_had_one_lifetime": 0.551}}, "density_of_states_at_the_chemical_potential_per_eV_and_atom_of_the_conductor": 0.862, "the_bulk's_density_of_states": 0.561, "work_function_eV": 4.34, "excess_energy_eV_per_atom": 0.923, "excess_energy_per_nominal_surface_J_m2": 1.92, "moments_in_the_atoms'_spheres_muB": {"least": -0.01, "most": 0.18, "sum": 0.46}}}, "agreement_on_the_conductance_per_area": {"[010]": {"range_across_methods_as_percent_of_their_mean": 28, "it_is": "above the bulk's in some methods, and below it in others"}}, "inside_the_wire": {"about": "In r²SCAN. The shares of the conductance along [010] weigh each state by its projections on the atoms' spheres, which favour d orbitals.", "a_bond_joins_atoms_of_the_ideal_cut_within_A": 2.78, "percent_of_the_bulk's_bonds_lost": 41, "mean_change_in_a_bond's_length_percent": -3.5, "widest_distance_across_between_nuclei_A": 4.5, "percent_of_atoms_that_lost_a_bond": 100, "percent_of_the_conductance_on_those": 100}, "structure_in_r²SCAN": {"repeat_A": [[3.6987, 0.0, 0.0]], "currents'_directions": {"[010]": [1.0, 0.0, 0.0]}, "atoms_A": [["Ni", 0.925, 3.933, 6.191], ["Ni", 2.774, 4.904, 7.805], ["Si", 2.774, 2.551, 7.515], ["Ni", 0.925, 3.337, 8.54], ["Si", 2.774, 5.186, 5.549], ["Ni", 0.925, 6.187, 6.554], ["Si", 0.925, 5.585, 8.736], ["Ni", 2.774, 2.871, 5.282], ["Ni", 0.925, 1.672, 6.571]], "their_moments_muB": [0.43, -0.02, 0.0, 0.11, 0.01, 0.16, 0.01, 0.15, 0.34]}, "notes_on_the_results": {"doubts": ["It has moments in r²SCAN, unlike the bulk in these runs. r²SCAN tends to overestimate a metal's moments, so they may be too large or spurious.", "The methods differ by over half on the largest moment, which is part of their spread.", "In r²SCAN two starts ended in different states of the spins, and this is the lowest that we found."]}, "run_times": ["r²SCAN relaxation of a bulk crystal, in VASP, 2 runs (12 atoms): 238 to 908 s each on 16 vCPUs (AMD EPYC, Intel Xeon).", "r²SCAN bands of a bulk crystal, in VASP (12 atoms): 1,450 s on 32 vCPUs (AMD EPYC).", "PBEsol relaxation of a bulk crystal, in VASP, 2 runs (12 atoms): 142 to 375 s each on 16 vCPUs (AMD EPYC, Intel Xeon).", "PBEsol bands of a bulk crystal, in VASP (12 atoms): 444 s on 32 vCPUs (AMD EPYC).", "RPBE relaxation of a bulk crystal, in VASP, which ended unfinished (12 atoms): 739 s on 16 vCPUs (Intel Xeon).", "RPBE relaxation of a bulk crystal, in VASP (12 atoms): 558 s on 16 vCPUs (AMD EPYC).", "RPBE bands of a bulk crystal, in VASP (12 atoms): 867 s on 32 vCPUs (AMD EPYC).", "PBEsol relaxation of a wire, in VASP, 2 runs (9 atoms): 142 to 193 s each on 16 vCPUs (AMD EPYC).", "r²SCAN relaxation of a wire, in VASP (9 atoms): 188 s on 16 vCPUs (AMD EPYC).", "r²SCAN single point of a wire, in VASP, 5 runs (9 atoms): 214 to 644 s each on 16 vCPUs (AMD EPYC, Intel Xeon).", "r²SCAN bands of a wire, in VASP (9 atoms): 547 s on 16 vCPUs (Intel Xeon).", "r²SCAN single point of a bulk crystal, in VASP (12 atoms): 1,026 s on 16 vCPUs (AMD EPYC).", "PBEsol bands of a wire, in VASP, 2 runs (9 atoms): 298 to 750 s each on 16 vCPUs (AMD EPYC, Intel Xeon).", "PBEsol single point of a bulk crystal, in VASP (12 atoms): 253 s on 16 vCPUs (Intel Xeon).", "RPBE bands of a wire, in VASP, 2 runs (9 atoms): 305 to 831 s each on 16 vCPUs (AMD EPYC, Intel Xeon).", "RPBE single point of a bulk crystal, in VASP (12 atoms): 300 s on 16 vCPUs (Intel Xeon).", "r²SCAN relaxation and then bands of a wire, in VASP (9 atoms): 3,145 s on 16 vCPUs (Intel Xeon).", "PBEsol single point of a wire, in VASP (9 atoms): 346 s on 16 vCPUs (Intel Xeon).", "RPBE single point of a wire, in VASP (9 atoms): 117 s on 16 vCPUs (AMD EPYC)."]}